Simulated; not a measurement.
{"formula": "NaTl3Ce2S6", "space_group": "C2/m", "property": "orbital make-up of the electronic states", "method": {"name": "r²SCAN+rVV10, with Löwdin's projections of the states", "program": "our DFT code", "known_error": "In our tests on 61 crystals, our DFT code and VASP agreed within 0.05 eV on a centre and 1 point on a share nine times in ten, but another choice of orbitals often changes a share by 10 to 60% of itself, and typically moves a centre by 0.1 eV, or by 0.3 for an early metal's d and 0.7 for a metal's p."}, "notes": ["Our DFT code projects the states on free atoms' orbitals, made orthogonal by Löwdin's method, and our own script averages over energy, so counts and shares are approximate.", "A shell's centre is the mean energy of the middle 80% of its filled states, over all its element's atoms, and its marks are the means around their 10% and 90% points. Its count includes its share of the bonds, so a formally empty shell has one too.", "Energies are from the valence-band top, and states are counted down to −12 eV, or −17 for Tl 6s, Tl 6p, Ce 5d and S 3p. A shell may have gaps between its marks, so its centre is a mean and needn't be a level. Weight in a distant band can pull a mark far out, and the centre too.", "The shares of the highest filled and the lowest empty state are means over any states that are degenerate with them. Those within 0.3 eV can differ, since a flatter band nearby can outweigh that state.", "The rest of the states lies in shells that aren't named, such as most elements' outer s, or in no orbital, as between the atoms. Most metals' empty p shells aren't projected on, so their neighbours' counts and shares take in part of that weight.", "The d shell of Ce is wide enough to take in part of the neighbours' states, so its weight in the filled states can be too high.", "These states are calculated without spin–orbit coupling, which would split Ce 4f and Tl 6p.", "The remaining notes are on the crystal's structure and ground state.", "r²SCAN leaves the 4f electron of trivalent Ce at the Fermi level, which can make an insulator a metal. A partly filled 4f shell has several states in r²SCAN, and a calculation can end in one that is up to 0.1 eV per atom above the lowest.", "Without spin–orbit coupling, a narrow gap in r²SCAN+rVV10 of a compound of Sb, Te, Hg or Tl can be too wide as well as too narrow."], "caution": "The crystal's structure or ground state is in some doubt; see the notes after the results.", "structure": {"cell": {"a": 7.071, "b": 12.219, "c": 7.695, "beta": 107.37}, "sites": [["Na", "2a", 0, 0, 0], ["Tl", "2d", 0, 0.5, 0.5], ["Tl", "4h", 0, 0.1576, 0.5], ["Ce", "4g", 0, 0.3326, 0], ["S", "4i", 0.2889, 0, 0.8033], ["S", "8j", 0.2485, 0.1793, 0.2096]], "relaxed_in": "r²SCAN+rVV10", "starting_structure": "a calculated one from the Alexandria database"}, "values": {"filled_shells": {"Tl 6s": {"electrons_per_atom": 1.9, "centre_eV": -3.9, "lower_mark_eV": -5.4, "upper_mark_eV": -0.6}, "Tl 6p": {"electrons_per_atom": 0.9, "centre_eV": null, "lower_mark_eV": null, "upper_mark_eV": -1.4}, "Ce 5d": {"electrons_per_atom": 2.1, "centre_eV": null, "lower_mark_eV": null, "upper_mark_eV": -1.1}, "Ce 4f": {"electrons_per_atom": 1.0, "centre_eV": -1.02, "lower_mark_eV": -2.1, "upper_mark_eV": -0.3}, "S 3p": {"electrons_per_atom": 4.6, "centre_eV": -1.79, "lower_mark_eV": -3.3, "upper_mark_eV": -0.8}}, "shares_within_0.3_eV_of_the_valence_band_top_percent": {"S 3p": 48, "Ce 4f": 28, "Tl 6s": 18, "Ce 5d": 2, "Tl 6p": 1, "the rest": 3}, "shares_within_0.3_eV_of_the_conduction_band_bottom_percent": {"Ce 4f": 97, "S 3p": 2, "Ce 5d": 1, "Tl 6p": 1, "the rest": 1}, "shares_of_the_highest_filled_state_percent": {"Ce 4f": 42, "S 3p": 40, "Tl 6s": 15, "the rest": 2}, "shares_of_the_lowest_empty_state_percent": {"Ce 4f": 99}}, "ground_state": {"method": "r²SCAN+rVV10", "program": "our DFT code", "energy_above_hull_meV_per_atom": 12, "magnetic_order": "none"}, "notes_on_the_results": {"notes": ["Part of Tl 6p lies far down, among the s bands, which pull its lower mark down to −11.6 eV, and can pull its centre too, which comes out at −3.96 eV, so neither is given as a value.", "Part of Ce 5d lies far down, among the s bands, which pull its lower mark down to −11.7 eV, and can pull its centre too, which comes out at −3.44 eV, so neither is given as a value.", "The remaining notes are on the crystal's structure and ground state.", "Its Ce comes out tetravalent, with no moment, which is doubtful in a compound without N, O, F or Cl: in our tests Ce was trivalent in all 30 such compounds that had a gap and a measured structure, though most of their formulas ask for that. So the real crystal, if it exists, may have moments on Ce, and then a narrower gap or none, whatever the method's usual error."]}, "run_times": {"this_property": ["Our DFT code, r²SCAN+rVV10 single point with density of states (12 atoms, 100 k-points, 800-point k-mesh for the density of states): 54 s on 16 vCPUs (Intel Xeon)."]}}